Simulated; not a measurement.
{"formula": "CsHgVCl6", "space_group": "C2", "property": "refractive index and optical absorption", "method": {"name": "r²SCAN+U+rVV10 by independent particles, moved to HSE06's gap, without excitons, local fields, phonons or spin–orbit coupling", "program": "dft", "known_error": "We have no test on magnets, and in our tests on 54 other crystals with direct gaps over 1.2 eV, it missed the refractive index measured below the gap by 3% on average."}, "notes": ["In a magnet one shift for all transitions is crude, and those within an ion's own shell, which colour many such crystals, are missing. If p, d or f levels of Hg form a band edge, spin–orbit coupling mixes them, which can brighten a weak or forbidden transition, though not one that parity forbids, and can shrink the spread between polarisations.", "The onsets share the error of HSE06's gap. In our tests on 44 magnetic insulators of 3d metals, HSE06 missed the measured gap, mostly an edge of absorption, by 0.7 eV on average, and was usually too wide.", "The remaining notes are on the crystal's structure and ground state.", "In our tests on five chlorides and bromides, the gap in r²SCAN with a U was up to 1.5 eV too narrow.", "r²SCAN+U+rVV10 can choose the wrong magnetic order, or give one to a crystal that really has none.", "With a U, an order of the d orbitals can distort a crystal far more than it really does."], "caution": "Some of these results are doubtful; see the notes after them.", "structure": {"cell": {"a": 6.661, "b": 11.45, "c": 7.556, "beta": 90.74}, "sites": [["Cs", "2a", 0, 0, 0], ["Hg", "2b", 0, 0.3303, 0.5], ["V", "2b", 0, 0.6657, 0.5], ["Cl", "4c", 0.1182, 0.5116, 0.6926], ["Cl", "4c", 0.1586, 0.8024, 0.6906], ["Cl", "4c", 0.205, 0.1729, 0.6819]], "relaxed_in": "r²SCAN+U+rVV10 (U = 1 eV on V)", "starting_structure": "a calculated one from the Alexandria database"}, "values": {"refractive_index_at_long_wavelengths": 1.75, "electronic_permittivity": 3.06, "refractive_index_at_589_nm": 1.79, "refractive_index_at_589_nm_by_polarisation": {"at 18° from c": 1.75, "at 19° from a": 1.81, "along b": 1.82}, "birefringence_at_long_wavelengths": 0.054, "birefringence_at_589_nm": 0.065, "abbe_number": 23, "onset_of_direct_absorption_at_1_per_μm_eV": 3.09, "onset_above_band_gap_eV": 0.12, "onset_of_direct_absorption_at_10_per_μm_eV": 4.19, "direct_absorption_at_589_nm_per_μm": 0, "efficiency_of_an_ideal_solar_cell_0.5_μm_thick_by_direct_absorption_percent": 1.8}, "ground_state": {"method": "r²SCAN+U+rVV10", "program": "dft", "energy_above_hull_meV_per_atom": 60, "magnetic_order": "antiferromagnetic"}, "notes_on_the_results": {"notes": ["Every transition is moved up by 1.39 eV, which makes the least direct gap 2.97 eV, as in HSE06. That is also its band gap.", "The transition across r²SCAN+U+rVV10's least direct gap is forbidden or nearly so: its Kane energy 2|p|²/m is under 0.01 eV. The first transition at that point whose mean Kane energy is 1 eV or more lies 2.69 eV higher.", "Some polarisation reaches 1 per μm at 3.06 eV, but from 3.81 to 4.05 eV none does, and only at 4.15 eV do they all. The first polarisation lies nearly perpendicular to the bc plane and the last along b, 90° apart. In between, the strongest absorption falls back to 0.00 per μm, at 3.94 eV.", "Up to 10 eV, the mean ε₂, smoothed by 0.1 eV, has 7 peaks, of which the lowest in energy and the most prominent are 0.19 at 3.6 eV, 3.1 at 6.1 eV, 3.2 at 7.2 eV and 2.4 at 8.0 eV.", "Sunlight (AM1.5G) offers 2.1 mA/cm² above the band gap of 2.97 eV, of which a film 500 nm thick on a mirror, with no reflection at its front, absorbs 0.7. With only the radiative loss of a perfect absorber with that gap, a film's efficiency would be 1.8%.", "A weaker band lies below the main absorption, and the onset at 1 per μm may be either's.", "The remaining notes are on the crystal's structure and ground state.", "The crystal's relaxation began in space group P312 with 9 atoms in the primitive cell, and didn't keep that symmetry."]}, "run_times": {"this_property": ["HSE06 single point with band energies (18 atoms, 12 k-points, bands at 4 k-points, spin-polarised): 1.9 min on 16 vCPUs (Intel Xeon).", "r²SCAN+U+rVV10 single point with independent-particle optics (18 atoms, 72 k-points, 36-point k-mesh for the optics, 194 bands, k·p interpolation between the k-points, spin-polarised): 59 s on 16 vCPUs (AMD EPYC).", "r²SCAN+U+rVV10 single point with independent-particle optics (18 atoms, 72 k-points, 1 k-point for the optics, 45 empty bands, spin-polarised): 2.2 min on 16 vCPUs (Intel Xeon).", "Together these used 81 vCPU-minutes."]}}